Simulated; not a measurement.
{"formula": "ZnV4(PO4)6", "space_group": "P-1", "property": "effective masses", "method": {"name": "r²SCAN+U without spin–orbit coupling or phonons, as the bare bands' conductivity masses, averaged over each edge's carriers at 300 K", "program": "The DFT code and BoltzTraP2 26.3.1"}, "notes": ["A carrier's mass is the harmonic mean over directions.", "The distance to the next band is the least at one k-point, among the states within 0.1 eV of the edge.", "The moments are held in their order, which a real crystal may have lost at 300 K. Another order, even of nearly the same energy, can halve or double a heavy mass.", "Values are capped at 50 mₑ. A heavier mass is only rough, and the interpolation's noise can make it far too light.", "These masses can depend strongly on the U, and with the same U two codes differed by a quarter in one of our tests. Real carriers in such a crystal may hop as small polarons, which are left out.", "The remaining notes are on the crystal's structure and ground state.", "r²SCAN+U can choose the wrong magnetic order, or give one to a crystal that really has none.", "A U can give moments to a compound with one d electron that really has none, as it does the metal SrVO₃, and VO₂, whose ions really pair."], "caution": "Some of these results are doubtful; see the notes after them.", "structure": {"cell": {"a": 6.153, "b": 8.151, "c": 9.34, "alpha": 109.66, "beta": 105.72, "gamma": 101.8}, "sites": [["Zn", "1a", 0, 0, 0], ["V", "2i", 0.058, 0.7163, 0.5216], ["V", "2i", 0.3725, 0.4779, 0.1162], ["P", "2i", 0.1133, 0.6103, 0.8385], ["P", "2i", 0.2082, 0.1615, 0.7559], ["P", "2i", 0.3797, 0.2443, 0.3463], ["O", "2i", 0.0059, 0.1923, 0.6418], ["O", "2i", 0.0789, 0.5453, 0.6525], ["O", "2i", 0.0983, 0.5108, 0.1468], ["O", "2i", 0.1482, 0.8101, 0.9102], ["O", "2i", 0.1956, 0.9627, 0.6966], ["O", "2i", 0.2125, 0.2322, 0.9344], ["O", "2i", 0.2326, 0.2976, 0.4569], ["O", "2i", 0.2522, 0.0544, 0.2146], ["O", "2i", 0.3285, 0.5572, 0.9224], ["O", "2i", 0.3678, 0.7272, 0.5369], ["O", "2i", 0.4191, 0.3852, 0.2728], ["O", "2i", 0.4476, 0.2816, 0.762]], "relaxed_in": "r²SCAN+U (U = 1 eV on V)", "starting_structure": "a calculated one from the Materials Project"}, "values": {"electron_mass_mₑ": 5.1, "electron_masses_by_direction_mₑ": {"along a": 1.8, "at 12° from [111]": "over 50", "at 8° from [01−1]": "over 50"}, "electron_density_of_states_mass_mₑ": 6.6, "effective_density_of_conduction_states_at_300_K_per_cm3": 4.2e+20, "distance_to_the_next_conduction_band_of_its_spin_eV": 0.02, "hole_mass_mₑ": 42, "hole_masses_by_direction_mₑ": {"along a": 16, "at 12° from [111]": "over 50", "at 12° from [01−1]": "over 50"}, "hole_density_of_states_mass_mₑ": 11, "effective_density_of_valence_states_at_300_K_per_cm3": 9.4e+20, "distance_to_the_next_valence_band_of_its_spin_eV": 0.02}, "ground_state": {"method": "r²SCAN+U", "program": "dft", "energy_above_hull_meV_per_atom": 34, "magnetic_order": "antiferromagnetic"}, "notes_on_the_results": {"notes": ["Electrons: 1.77 mₑ along a, 53 at 12° from [111] and 11000 at 8° from [01−1], with a harmonic mean of 5.15. Their density-of-states mass, with all bands and valleys, is 6.56 mₑ. At the edge's own wavevector, the next band of its spin lies 0.03 eV higher. Among the states within 0.1 eV of the edge, that vertical distance falls to about 0.02 eV.", "Holes: 15.6 mₑ along a, 150 at 12° from [111] and 950 at 12° from [01−1], with a harmonic mean of 41.8. Their density-of-states mass, with all bands and valleys, is 11.2 mₑ. At the edge's own wavevector, the next band of its spin lies 0.06 eV lower. Among the states within 0.1 eV of the edge, that vertical distance falls to about 0.02 eV.", "The gap of these bands, 1.14 eV, is well under HSE06's, 2.73, but HSE06 can overstate the gaps of such compounds, so either may be the nearer.", "The magnetic cell is twice as large as the crystal's primitive cell. That folds the bands, so the next band can be the same one, brought from another wavevector."], "on_the_method": {"known_error": "We have no test on magnets or on bands as narrow as its electrons' and holes', whose masses depend strongly on the functional and the U, and whose real carriers often hop as small polarons."}}, "run_times": {"this_property": ["r²SCAN+U single point with band energies, 8 runs (70 atoms, 48 k-points, spin-polarised): from 45 s (bands at 1 k-point) to 6.6 min (bands at 160 k-points) on 16 vCPUs (AMD EPYC), summing to 30 min.", "BoltzTraP2, band interpolation and Boltzmann transport (70 atoms, 20 bands, 281 irreducible k-points): 6 s on 4 vCPUs (Intel Xeon).", "Together these used 8.1 vCPU-hours."]}}